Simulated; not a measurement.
{"material": "LiSr2Ge3", "space_group": "Pnnm (58)", "method": "Plane-wave PAW DFT in our DFT code, on a perfect, fully ordered crystal, which may really be disordered, or stable only at another pressure or temperature. The main method, r²SCAN, relaxed it at 0 K within its space group, and searched its primitive cell for a lower electronic or magnetic state. Its Fermi surface is in r²SCAN, PBEsol, LAK (the meta-GGA of Lebeda, Aschebrock and Kümmel), HSE06 and r²SCAN with spin–orbit coupling, all from that structure and any moments, with no further search. Spin–orbit coupling is left out unless it's named. The interpolated bands were cut into sheets at a row of energies, for a thermal mean at 295 K, and Chambers's formula was summed over the electrons' semiclassical orbits on them, without magnetic breakdown. Except in any section on phonons, the scattering isn't calculated. Every state is assumed to have either the same mean free path λ or the same relaxation time, whose size then cancels from the weak-field Hall coefficient. The Hall tensors for assumed scattering in r²SCAN, PBEsol, LAK, HSE06 and r²SCAN with spin–orbit coupling, at 295 and 0 K, and any bands' parts of them, come instead from further runs, in which our own code summed the weak-field limit of Chambers's formula over the sheets' triangles, with no orbits. Those sheets were cut at the usual accuracy.", "definitions": "The Hall tensor R is that of E = (R B) × J, and is negative for electrons. Its mean is a third of its trace. The Hall density is 1/|eR|, from that mean, and counts the carriers only for a single round pocket. ρλ is the resistivity times an equal path, and its mean is that of the mean conductivity. The Hall mobility is the size of the mean R over the mean resistivity, so in an anisotropic metal it mixes directions. It's left out where the anisotropy is extreme, or puts it above the mobility for every choice of axes. The ballistic conductance is per area of the named plane. x lies along a, y in the plane of a and b, and z at right angles to both.", "tests": "Our tests, as shares of a Hall tensor's largest component (or of 0.5e-10 m³/C, if that is more), for assumed scattering: in the main method, finer meshes and sheets moved about 4,000 metals' tensors at 0 K by a median 0.3%, about one in 100 by over 10%, and the worst by 56%. Our own sum over the triangles stands in for the orbits where the usual sheets failed, where ρλ differs over tenfold between directions, or where the tensors at 0 and 295 K lie very far apart. In PBEsol, VASP with BoltzTraP2 repeated 131 cells of up to 8 atoms within a median 2.5% for equal paths and 5% for equal times, though a tenth were over about 20% off, and the worst 73%. The finer settings moved the mean transverse magnetoresistance at 100 T nm by a median 0.3% of itself and up to 20%, where it's over 0.001%. HSE06's k-mesh is twice as coarse as the others', and neither it nor the phonons' meshes were tested.", "lab_check": "Our Hall coefficients missed their lab check, which was fixed beforehand for equal paths. In 15 nonmagnetic compounds at room temperature, two of them silicides and none an aluminide, the main method's differed from the measured ones by a median 59%, with one sign wrong, and 5 of 14 elements' signs were wrong too. For equal times the compounds' differed by 57%, with no sign wrong. With the phonons' own scattering they differed by 39%, with no sign wrong, in the 14 that gave a value. Most of the measurements are of films or were read off figures, and three doubtful ones were left out. Other studies of three of our worst misses, which we looked for only afterwards, differ from those used by up to tenfold and lie nearer to ours, so these figures may overstate our errors up to twofold.", "doubts": ["Some of these results are doubtful; see the notes after them."], "with_the_phonons'_scattering": "Its phonons weren't calculated, so its stability is unchecked too.", "Hall_coefficient_at_295_K_for_assumed_scattering_1e-10_m3_C": {"r²SCAN": {"equal_mean_free_paths": {"field along a": 1.9, "field along b": 16.2, "field along c": 28.5, "mean": 15.6}, "equal_relaxation_times": {"field along a": 8.6, "field along b": 15.6, "field along c": 28.8, "mean": 17.7}}, "PBEsol": {"equal_mean_free_paths": {"field along a": 0.987, "field along b": 15.7, "field along c": 16.6, "mean": 11.1}, "equal_relaxation_times": {"field along a": 8.21, "field along b": 16.3, "field along c": 19.1, "mean": 14.6}}, "LAK": {"equal_mean_free_paths": {"field along a": 2.05, "field along b": 16.2, "field along c": 30.9, "mean": 16.4}, "equal_relaxation_times": {"field along a": 8.89, "field along b": 15.4, "field along c": 30.0, "mean": 18.1}}, "HSE06": {"equal_mean_free_paths": {"field along a": 1.83, "field along b": 16.3, "field along c": 24.6, "mean": 14.2}, "equal_relaxation_times": {"field along a": 8.13, "field along b": 15.6, "field along c": 25.1, "mean": 16.3}}, "r²SCAN with spin–orbit coupling": {"equal_mean_free_paths": {"field along a": 2.04, "field along b": 16.3, "field along c": 28.1, "mean": 15.5}, "equal_relaxation_times": {"field along a": 8.73, "field along b": 15.6, "field along c": 27.9, "mean": 17.4}}}, "its_mean_for_equal_paths": {"sign": "All 5 methods with a value have it positive, though they share that assumption.", "range_across_methods_1e-10_m3_C": 5.3, "as_percent_of_their_mean_size": 36.0}, "from_that_mean": {"r²SCAN": {"sign": "as of holes", "Hall_density_1e22_per_cm3": 0.401, "Hall_density_per_atom": 0.102}, "PBEsol": {"sign": "as of holes", "Hall_density_1e22_per_cm3": 0.561, "Hall_density_per_atom": 0.142}, "LAK": {"sign": "as of holes", "Hall_density_1e22_per_cm3": 0.381, "Hall_density_per_atom": 0.0965}, "HSE06": {"sign": "as of holes", "Hall_density_1e22_per_cm3": 0.438, "Hall_density_per_atom": 0.111}, "r²SCAN with spin–orbit coupling": {"sign": "as of holes", "Hall_density_1e22_per_cm3": 0.404, "Hall_density_per_atom": 0.102}}, "by_band_in_r²SCAN_for_equal_paths": {"about": "The bands near the Fermi level, upwards in energy, but for those with next to no part. Two that a screw axis sticks together on a face of the zone count as one.", "bands": [{"percent_of_the_conductivity": 19.8, "part_of_the_mean_Hall_coefficient_1e-10_m3_C": 30.2}, {"percent_of_the_conductivity": 41.2, "part_of_the_mean_Hall_coefficient_1e-10_m3_C": -16.0}, {"percent_of_the_conductivity": 39.0, "part_of_the_mean_Hall_coefficient_1e-10_m3_C": 1.39}]}, "magnetoresistance": {"about": "The rise of the resistivity in a field, in % and to no finer than 0.001, for equal paths. It depends only on the field times the path. A mean is over fields and currents along x, y and z. These values have no lab check.", "transverse_mean": {"r²SCAN": {"100 T nm": 1.6, "1000 T nm": 79.0}, "PBEsol": {"100 T nm": 1.4, "1000 T nm": 73.0}, "LAK": {"100 T nm": 1.6, "1000 T nm": 78.0}, "HSE06": {"100 T nm": 1.5, "1000 T nm": 77.0}, "r²SCAN with spin–orbit coupling": {"100 T nm": 3.7, "1000 T nm": 130.0}}, "longitudinal_mean": {"r²SCAN": {"100 T nm": 0.91, "1000 T nm": 20.0}, "PBEsol": {"100 T nm": 0.81, "1000 T nm": 22.0}, "LAK": {"100 T nm": 0.93, "1000 T nm": 19.0}, "HSE06": {"100 T nm": 0.87, "1000 T nm": 20.0}, "r²SCAN with spin–orbit coupling": {"100 T nm": 0.86, "1000 T nm": 9.2}}, "in_r²SCAN_at_100_T_nm": {"field along x": {"current along x": 0.12, "current along y": 3.1, "current along z": 0.005}, "field along y": {"current along x": 4.0, "current along y": 2.6, "current along z": 0.1}, "field along z": {"current along x": 0.51, "current along y": 1.7, "current along z": 0.013}}}, "Fermi_surface": {"r²SCAN": {"rho_lambda_1e-16_ohm_m2": {"along a": 81.0, "along b": 1240.0, "along c": 20.6, "mean": 48.6}, "mean_speed_1e5_m_s": 5.58, "ballistic_conductance_1e15_S_m2": {"(001)": 0.265, "(100)": 0.107, "(010)": 0.028, "(110)": 0.0801, "(101)": 0.249, "(011)": 0.247, "(111)": 0.234}}, "PBEsol": {"rho_lambda_1e-16_ohm_m2": {"along a": 79.8, "along b": 970.0, "along c": 20.1, "mean": 47.4}, "mean_speed_1e5_m_s": 5.12, "ballistic_conductance_1e15_S_m2": {"(001)": 0.271, "(100)": 0.11, "(010)": 0.0327, "(110)": 0.0827, "(101)": 0.255, "(011)": 0.253, "(111)": 0.24}}, "LAK": {"rho_lambda_1e-16_ohm_m2": {"along a": 80.7, "along b": 1370.0, "along c": 20.6, "mean": 48.6}, "mean_speed_1e5_m_s": 5.72, "ballistic_conductance_1e15_S_m2": {"(001)": 0.264, "(100)": 0.107, "(010)": 0.0264, "(110)": 0.0798, "(101)": 0.249, "(011)": 0.246, "(111)": 0.234}}, "HSE06": {"rho_lambda_1e-16_ohm_m2": {"along a": 81.7, "along b": 1230.0, "along c": 20.4, "mean": 48.4}, "mean_speed_1e5_m_s": 6.38, "ballistic_conductance_1e15_S_m2": {"(001)": 0.266, "(100)": 0.107, "(010)": 0.0282, "(110)": 0.0797, "(101)": 0.251, "(011)": 0.248, "(111)": 0.236}}, "r²SCAN with spin–orbit coupling": {"rho_lambda_1e-16_ohm_m2": {"along a": 81.3, "along b": 1270.0, "along c": 20.6, "mean": 48.6}, "mean_speed_1e5_m_s": 5.57, "ballistic_conductance_1e15_S_m2": {"(001)": 0.265, "(100)": 0.107, "(010)": 0.0276, "(110)": 0.0797, "(101)": 0.249, "(011)": 0.247, "(111)": 0.234}}}, "at_0_K": {"Hall_coefficient_1e-10_m3_C": {"r²SCAN": {"equal_mean_free_paths": {"field along a": 1.59, "field along b": 16.2, "field along c": 24.8, "mean": 14.2}, "equal_relaxation_times": {"field along a": 8.52, "field along b": 15.7, "field along c": 27.0, "mean": 17.1}}, "PBEsol": {"equal_mean_free_paths": {"field along a": 0.908, "field along b": 15.7, "field along c": 15.7, "mean": 10.8}, "equal_relaxation_times": {"field along a": 8.09, "field along b": 16.4, "field along c": 18.4, "mean": 14.3}}, "LAK": {"equal_mean_free_paths": {"field along a": 1.76, "field along b": 16.1, "field along c": 27.1, "mean": 15.0}, "equal_relaxation_times": {"field along a": 8.83, "field along b": 15.6, "field along c": 28.3, "mean": 17.6}}, "HSE06": {"equal_mean_free_paths": {"field along a": 1.68, "field along b": 16.3, "field along c": 22.6, "mean": 13.5}, "equal_relaxation_times": {"field along a": 8.08, "field along b": 15.7, "field along c": 24.1, "mean": 16.0}}, "r²SCAN with spin–orbit coupling": {"equal_mean_free_paths": {"field along a": 1.7, "field along b": 16.3, "field along c": 24.0, "mean": 14.0}, "equal_relaxation_times": {"field along a": 8.69, "field along b": 15.8, "field along c": 26.0, "mean": 16.8}}}, "largest_change_of_a_component_with_finer_meshes_and_sheets_in_r²SCAN": {"equal_mean_free_paths": {"1e-10_m3_C": 0.057, "percent_of_the_largest_component": 0.2}, "equal_relaxation_times": {"1e-10_m3_C": 0.033, "percent_of_the_largest_component": 0.1}}}, "copper_calculated_likewise": {"Hall_coefficient_at_295_K_1e-10_m3_C": {"with_the_phonons'_scattering": {"r²SCAN": -0.399, "PBEsol": -0.389, "RPBE": -0.477}, "equal_mean_free_paths": {"r²SCAN": -0.357, "PBEsol": -0.358, "LAK": -0.35, "HSE06": -0.375}, "equal_relaxation_times": {"r²SCAN": -0.452, "PBEsol": -0.453, "LAK": -0.444, "HSE06": -0.472}}, "transverse_magnetoresistance_at_100_T_nm_percent": {"r²SCAN": 0.027, "PBEsol": 0.027, "LAK": 0.027, "HSE06": 0.028}}, "structure_in_r²SCAN": {"conventional_cell": {"lengths_A": [11.1013, 11.8505, 4.6173], "angles_deg": [90.0, 90.0, 90.0]}, "primitive_vectors_A": [[11.1013, 0.0, 0.0], [0.0, 11.8505, 0.0], [0.0, 0.0, 4.6173]], "fractional_sites": [["Li", 0.1402, 0.2142, 0.0], ["Li", 0.8598, 0.7858, 0.0], ["Li", 0.3598, 0.7142, 0.5], ["Li", 0.6402, 0.2858, 0.5], ["Sr", 0.1784, 0.9281, 0.0], ["Sr", 0.8216, 0.0719, 0.0], ["Sr", 0.3216, 0.4281, 0.5], ["Sr", 0.6784, 0.5719, 0.5], ["Sr", 0.4502, 0.1508, 0.0], ["Sr", 0.5498, 0.8492, 0.0], ["Sr", 0.0498, 0.6508, 0.5], ["Sr", 0.9502, 0.3492, 0.5], ["Ge", 0.1095, 0.4586, 0.0], ["Ge", 0.8905, 0.5414, 0.0], ["Ge", 0.3905, 0.9586, 0.5], ["Ge", 0.6095, 0.0414, 0.5], ["Ge", 0.2461, 0.6355, 0.0], ["Ge", 0.7539, 0.3645, 0.0], ["Ge", 0.2539, 0.1355, 0.5], ["Ge", 0.7461, 0.8645, 0.5], ["Ge", 0.4668, 0.5997, 0.0], ["Ge", 0.5332, 0.4003, 0.0], ["Ge", 0.0332, 0.0997, 0.5], ["Ge", 0.9668, 0.9003, 0.5]]}, "notes_on_the_results": {"doubts": ["In HSE06 the program warned of a possible lower state, with a gap or unpaired spins, though true metals can get that warning too. None was searched for.", "In r²SCAN its ρλ differs 60-fold between directions, so a polycrystal's Hall coefficient can lie far from this mean.", "In r²SCAN, PBEsol, LAK, HSE06 and r²SCAN with spin–orbit coupling it conducts so poorly in some direction that the Hall components with the current or the Hall voltage along it, and so their mean, may be numerically unsure."]}, "run_times": ["r²SCAN relaxation of the crystal, with a search for lower electronic states, in our DFT code (24 atoms): 629 s on 32 vCPUs (Intel Xeon).", "r²SCAN Fermi sheets at 295 K, with their orbits in a magnetic field, in our DFT code (24 atoms): 348 s on 16 vCPUs (Intel Xeon).", "r²SCAN Fermi sheets at 0 K, with their orbits in a magnetic field, in our DFT code, 2 runs (24 atoms): 91 to 217 s each on 16 vCPUs (Intel Xeon).", "PBEsol Fermi sheets at 295 K, with their orbits in a magnetic field, in our DFT code (24 atoms): 96 s on 16 vCPUs (AMD EPYC).", "PBEsol Fermi sheets at 0 K, with their orbits in a magnetic field, in our DFT code (24 atoms): 75 s on 16 vCPUs (Intel Xeon).", "LAK Fermi sheets at 295 K, with their orbits in a magnetic field, in our DFT code (24 atoms): 320 s on 16 vCPUs (Intel Xeon).", "LAK Fermi sheets at 0 K, with their orbits in a magnetic field, in our DFT code (24 atoms): 155 s on 16 vCPUs (Intel Xeon).", "HSE06 Fermi sheets at 295 K, with their orbits in a magnetic field, in our DFT code (24 atoms): 490 s on 16 vCPUs (AMD EPYC 9755).", "HSE06 Fermi sheets at 0 K, with their orbits in a magnetic field, in our DFT code (24 atoms): 170 s on 16 vCPUs (AMD EPYC).", "r²SCAN with spin–orbit coupling Fermi sheets at 295 K, with their orbits in a magnetic field, in our DFT code (24 atoms): 294 s on 16 vCPUs (Intel Xeon).", "r²SCAN with spin–orbit coupling Fermi sheets at 0 K, with their orbits in a magnetic field, in our DFT code (24 atoms): 309 s on 16 vCPUs (Intel Xeon).", "r²SCAN Fermi sheets at 295 K, for the sum over their triangles, in our DFT code (24 atoms): 237 s on 16 vCPUs (Intel Xeon).", "PBEsol Fermi sheets at 295 K, for the sum over their triangles, in our DFT code (24 atoms): 130 s on 16 vCPUs (AMD EPYC).", "LAK Fermi sheets at 295 K, for the sum over their triangles, in our DFT code (24 atoms): 704 s on 16 vCPUs (Intel Xeon).", "HSE06 Fermi sheets at 295 K, for the sum over their triangles, in our DFT code (24 atoms): 762 s on 16 vCPUs (Intel Xeon).", "r²SCAN with spin–orbit coupling Fermi sheets at 295 K, for the sum over their triangles, in our DFT code, in which at least one calculation stopped for want of memory (24 atoms): 432 s on 16 vCPUs (Intel Xeon).", "r²SCAN with spin–orbit coupling Fermi sheets at 295 K, for the sum over their triangles, in our DFT code (24 atoms): 350 s on 32 vCPUs (AMD EPYC).", "r²SCAN Fermi sheets at 0 K, for the sum over their triangles, in our DFT code (24 atoms): 157 s on 16 vCPUs (Intel Xeon)."]}